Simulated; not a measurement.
{"formula": "BaCo4Sn12", "space_group": "Im-3", "property": "electric field gradients and quadrupole couplings", "method": {"name": "r²SCAN", "program": "dft", "known_error": "In our tests on 74 crystals, none a known magnet or with a U, 83 quadrupole couplings lay typically 10% from the measured ones, but small ones can be far off, and in four salts with nearly degenerate d orbitals Fe's Mössbauer splittings were mostly 1.6 to 3 times too large."}, "notes": ["The gradients are for atoms at rest. Vzz is the tensor's principal value of largest size. A coupling is the size of eQVzz/h, for the isotope's tabulated quadrupole moment Q (Stone, IAEA, INDC(NDS)-0833, 2021).", "Spin–orbit coupling is left out, which can move the gradients at and beside Sn. In our tests it moved some heavy elements' by next to nothing, and Bi's in Bi₂Se₃ by over half.", "The remaining notes are on the crystal's structure and ground state.", "r²SCAN puts the magnetic metals Cr, Fe and Co too low in energy beside many of their compounds, so one that has been made can seem unstable, most of all where that element is among its competing phases. r²SCAN puts grey tin, the reference for Sn, about 0.1 eV per atom too far below white tin, the metal (against the real difference in Mehl et al., arXiv:2010.07168). So a metal's formation energy can be about 0.1 eV too high for each Sn atom, as our fit to measured intermetallics also finds, with a wide scatter. That changes its energy above the hull only where elemental Sn is a competing phase.", "r²SCAN can give a metal moments that are too large, or that the real one lacks, and can choose the wrong order."], "caution": "Some of these results are doubtful; see the notes after them.", "structure": {"cell": {"a": 9.28}, "sites": [["Ba", "2a", 0, 0, 0], ["Co", "8c", 0.25, 0.25, 0.25], ["Sn", "24g", 0, 0.1747, 0.3381]], "relaxed_in": "r²SCAN", "starting_structure": "a calculated one from the Alexandria database"}, "values": {"sites": {"Ba": {"Vzz_1e21_V_per_m2": 0.03}, "Co": {"Vzz_1e21_V_per_m2": 5.85, "asymmetry": 0.17, "Vzz_axis": "along ⟨111⟩", "isotope": "59Co", "quadrupole_coupling_size_MHz": 59.4, "highest_NQR_line_MHz": 12.7}, "Sn": {"Vzz_1e21_V_per_m2": -19.9, "asymmetry": 0.85}}}, "ground_state": {"method": "r²SCAN", "program": "dft", "energy_above_hull_meV_per_atom": 140, "magnetic_order": "antiferromagnetic"}, "notes_on_the_results": {"notes": ["By Löwdin's projections, Co's d orbitals hold 8.00 electrons, and dxy + dx²−y² − (dxz + dyz)/2 − dz² is +0.19, with z along the axis of Vzz. These counts move charge from anions to cations, so they compare only between sites with like neighbours, and to about 0.03 electron. A positive imbalance makes Vzz more positive, but uneven p orbitals, which aren't counted, often outweigh it.", "At Ba and Sn, a coarser mesh of k-points may change the gradient by up to a quarter, or by 0.04 × 10²¹ V/m² where it is small.", "At Ba the asymmetry comes out as 0.55, and 137Ba's coupling and highest NQR line as 0.157 and 0.083 MHz. Only Vzz is given as a value, and it shows only that the gradient is near zero, since in a metal so small a one may be mostly the k-mesh's noise.", "The gradients are those of the magnetic state, whose order, uneven filling of the orbitals or slight distortion can give a site a gradient or an asymmetry that the structure's symmetry forbids. Where it makes a site's atoms differ, the largest is given. Vzz runs from −19.9 to −19.0 at Sn. An NQR line leaves out the hyperfine field of that order, which would split it.", "Where the asymmetry is near 1, Vzz's sign and axis say little."]}, "run_times": {"this_property": ["r²SCAN single point with electric field gradients, 2 runs (34 atoms, spin-polarised): 3.1 min (96 k-points) and 3.7 min (128 k-points) on 16 vCPUs (Intel Xeon).", "r²SCAN single point (34 atoms, 108 k-points, spin-polarised): 88 s on 16 vCPUs (AMD EPYC).", "Together these used 2.2 vCPU-hours."]}}